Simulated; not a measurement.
{"material": "amorphous SiO₂/largely crystalline HfO₂ with an oxide layer of 50% B and 50% Ba, at 10.9×10¹⁴ cations/cm²", "family": "thinner and thicker dipole layers between amorphous silica and largely crystalline hafnia", "design": {"dopant": "B", "codopant": "Ba", "share": 50, "cations": 12}, "added_cations_1e14_per_cm2": {"B": 5.44, "Ba": 5.44}, "method": "Learned potentials made this structure. NEP89 quenched the two films, and PET-MAD relaxed them, and then, with every mass set to 25 u, melted the middle of the stack at 5000 K, held it at 3200 K for 4.5 ps, cooled it to 1400 K in 9 ps and then to 100 K, and relaxed it. r²SCAN at 500 eV (PAW, Γ point, dipole correction) then relaxed it for up to 12 steps, towards 0.12 eV/Å. Atoms tagged 0 stayed where the potentials put them, and those tagged 2 moved as one body. The undoped stacks' and crystalline oxides' values were calculated beforehand in the DFT code, with the same PAW files. A threshold shift is the vacuum step of a blank, which is the same stack with a layer of HfO₂, less this stack's. The blank's layer has as many cations as this one. What HSE06 adds to the blank is taken from a blank with eight. No cell was tested for whether bonds still join the silica to the hafnia.", "check_against_measurements": "At this dose the method failed its check. With La, Al and Y, mean shifts from the blank were 0.37 V off, where predicting no shift gives 0.29, though the three came out in the measured order. From the stack with no layer, which wasn't the check's zero, they were 0.20 V off. The measured values were interpolated or scaled from other doses, and the other elements and quantities are unchecked at this one. No measured shift was compared for B. No measured shift was compared for Ba.", "limits": "There is no silicon channel, gate metal or fixed charge, and the layer was put at the interface by hand. The potentials have no explicit long-range electrostatics. PET-MAD's energies favour large dipoles more than r²SCAN's do, so it probably exaggerates differences between layers. The slab's free faces can set its gap. The melt's height is fixed by an assumed volume for each oxide, which the added thickness mostly repeats.", "note": "This is one small glass. Its step scatters from glass to glass by 0.6 to 1.2 V, depending on the layer, so only the mean of many is a prediction. A state's shares are as the DFT code divides it among the atoms, and another division would give other shares.", "zero_of_the_shifts": "The blank only adds HfO₂ to HfO₂, which should shift nothing, yet its vacuum step lies 0.41 ± 0.05 V from that of the stack with no layer, for an unknown cause. So the zero of these shifts is unsure by about that much, and those from the blank were mostly more negative than the measured ones.", "threshold_shift_of_all_cells_V": {"mean": -1.171, "standard_error": 0.091, "cells": 126, "mean_from_the_stack_with_no_layer": -0.758}, "r2SCAN": {"vacuum_step_hafnia_less_silica_eV": -0.838, "slab_gap_eV": 4.274, "highest_filled_state_shares": {"Si": 0.05, "O": 0.94, "Hf": 0.0, "B": 0.0, "Ba": 0.01}, "lowest_empty_state_shares": {"Si": 0.0, "O": 0.4, "Hf": 0.6, "B": 0.0, "Ba": 0.0}, "threshold_shift_V": -0.615, "largest_force_left_eV_per_angstrom": 0.048, "dopants": {"B": {"effective_coordination_number": 2.92, "oxygen_bond_angstrom": 1.373, "share_of_its_oxygens_on_Si": 0.29, "share_of_its_oxygens_on_Hf": 0.47}, "Ba": {"effective_coordination_number": 5.32, "oxygen_bond_angstrom": 2.716, "share_of_its_oxygens_on_Si": 0.52, "share_of_its_oxygens_on_Hf": 0.34}}, "Si_O_Si_bridges": 44, "oxygens_on_one_Si": 9, "O_O_bonds": 0}, "structure_from_the_learned_potentials": {"cell_angstrom": [10.5, 10.5, 31.0], "elements": "Si O O O O Si O Si O O O O O O O O Si O O O O Si Si O Si Si Si Si O O O O O O O O O Si O O O Si Si O O O Si O Si Si Si Si O O Si O O O O O O O Si Si O O Si Si O Si O O O O O O O Hf O O O O O O Hf Hf Hf Hf Hf Hf Hf O O Hf Hf Hf Hf Hf Hf Hf Hf Hf Hf O O O O O Hf O O O Hf O O Hf O O O O O O O O O O O O O Hf O O Hf O O O O O Hf O O O O O O O O B Ba B O Ba Ba O O B B B O O O O O O Ba O Ba O O Ba B", "tags": "000001100110010111111111100010001000000110111110011101001001010011111110221112121112121112222121111112212212211121221112221222122211222211122112111111111111111111111111111", "positions_angstrom": [[9.438, 1.567, 7.595], [3.667, 6.087, 7.755], [10.252, 8.343, 5.975], [7.912, 2.169, 7.748], [0.241, 3.894, 8.876], [2.268, 0.649, 14.426], [1.215, 5.431, 15.717], [0.986, 3.529, 7.503], [6.335, 0.138, 7.51], [6.874, 5.39, 11.242], [5.643, 10.223, 11.471], [3.45, 8.221, 9.278], [4.907, 9.695, 5.618], [0.274, 0.75, 11.683], [9.073, 8.654, 8.474], [1.162, 1.711, 13.986], [2.669, 8.341, 13.526], [7.521, 1.572, 11.677], [1.18, 5.65, 10.649], [7.618, 1.518, 14.325], [4.146, 8.94, 13.455], [6.443, 6.862, 10.803], [8.055, 2.371, 13.001], [2.347, 0.618, 16.063], [10.263, 5.046, 9.948], [6.342, 1.71, 7.865], [2.511, 9.424, 8.688], [1.383, 8.343, 6.178], [1.764, 9.646, 13.957], [2.467, 2.821, 7.625], [5.47, 8.047, 7.558], [5.261, 2.635, 7.049], [7.587, 3.905, 13.133], [9.355, 0.16, 6.815], [1.267, 4.969, 6.829], [10.402, 2.577, 6.739], [9.43, 6.233, 9.215], [3.481, 10.419, 6.03], [10.253, 1.352, 8.989], [1.689, 10.246, 9.776], [5.397, 6.427, 9.622], [2.72, 5.62, 6.508], [4.37, 2.555, 13.372], [9.338, 4.564, 11.202], [5.945, 1.694, 9.49], [6.694, 9.224, 13.765], [0.924, 6.673, 11.907], [7.583, 8.795, 6.229], [6.082, 9.27, 6.694], [6.028, 1.257, 11.073], [5.566, 9.061, 12.659], [9.237, 7.861, 9.901], [2.229, 6.995, 5.744], [9.644, 9.517, 10.473], [9.071, 9.065, 6.886], [2.196, 9.582, 5.459], [1.445, 3.057, 11.561], [1.453, 8.596, 7.784], [3.56, 4.339, 5.842], [7.677, 7.818, 10.449], [3.37, 10.364, 7.67], [10.108, 7.43, 11.369], [4.518, 7.212, 8.567], [3.714, 2.834, 6.528], [9.626, 2.542, 13.011], [5.56, 7.632, 11.889], [0.604, 2.141, 12.49], [8.159, 5.148, 12.211], [0.804, 5.976, 13.392], [0.16, 0.226, 10.154], [4.985, 2.235, 11.837], [3.457, 1.497, 5.599], [0.301, 9.825, 23.514], [3.806, 2.051, 23.722], [8.944, 3.445, 21.824], [5.044, 1.349, 18.306], [5.442, 5.949, 21.456], [7.304, 0.579, 25.103], [5.551, 0.634, 21.541], [7.3, 9.825, 23.516], [4.374, 3.849, 19.639], [5.556, 8.657, 21.924], [10.421, 9.137, 19.675], [5.552, 6.986, 25.534], [6.186, 5.005, 18.215], [3.804, 0.578, 25.101], [9.029, 2.245, 20.15], [7.331, 10.148, 21.37], [9.971, 9.648, 17.753], [2.052, 8.416, 23.999], [9.053, 3.17, 24.018], [9.051, 4.544, 25.488], [2.054, 1.729, 25.538], [8.993, 7.473, 19.925], [5.553, 8.416, 23.998], [0.233, 9.975, 21.454], [5.508, 2.132, 20.122], [5.633, 7.521, 20.161], [7.32, 4.837, 21.407], [3.85, 4.658, 21.369], [3.883, 9.909, 21.403], [7.302, 5.836, 25.113], [3.802, 5.836, 25.112], [5.617, 3.377, 21.902], [9.052, 6.985, 25.534], [5.551, 9.79, 25.465], [9.566, 2.771, 16.559], [2.05, 4.544, 25.487], [5.554, 3.168, 24.019], [6.193, 1.173, 16.225], [9.012, 5.99, 21.511], [1.018, 1.253, 20.859], [0.302, 5.835, 25.111], [0.032, 3.6, 19.665], [3.8, 4.576, 23.533], [0.303, 0.579, 25.102], [4.853, 6.47, 18.589], [5.758, 3.319, 17.19], [7.2, 8.794, 19.87], [0.301, 4.577, 23.532], [5.552, 4.544, 25.487], [7.303, 4.578, 23.532], [2.207, 3.134, 21.767], [0.303, 2.054, 23.723], [9.055, 9.788, 25.466], [2.051, 6.985, 25.532], [7.244, 3.613, 19.724], [3.803, 7.299, 23.717], [0.302, 7.299, 23.715], [9.053, 8.415, 23.999], [9.047, 8.659, 21.803], [5.569, 2.619, 14.455], [2.054, 3.168, 24.018], [9.054, 1.728, 25.54], [7.302, 7.299, 23.716], [7.304, 2.054, 23.724], [3.358, 1.33, 20.664], [6.979, 5.925, 16.776], [0.27, 4.979, 21.061], [5.555, 1.728, 25.541], [2.054, 9.791, 25.467], [8.896, 8.055, 17.848], [9.094, 0.734, 21.537], [3.798, 9.824, 23.514], [4.066, 8.768, 19.815], [1.304, 9.286, 17.147], [2.137, 7.755, 12.096], [1.534, 6.122, 14.618], [3.446, 4.207, 10.792], [2.506, 9.816, 16.66], [3.59, 3.894, 13.244], [8.938, 5.129, 15.427], [6.079, 8.673, 16.358], [7.321, 1.124, 19.885], [0.068, 6.32, 19.544], [5.621, 1.97, 17.255], [9.413, 1.522, 16.98], [2.183, 1.916, 21.086], [2.199, 5.674, 21.004], [2.485, 7.157, 14.624], [8.476, 6.339, 13.201], [3.626, 9.142, 16.72], [2.04, 9.054, 21.829], [7.286, 6.196, 19.682], [2.333, 7.264, 18.531], [9.749, 1.208, 18.376], [1.437, 3.254, 17.374], [9.18, 0.336, 16.305], [3.644, 1.126, 13.754], [9.135, 9.256, 13.104], [6.454, 1.761, 15.009]]}, "structure_after_r2SCAN": {"cell_angstrom": [10.5, 10.5, 31.0], "elements": "Si O O O O Si O Si O O O O O O O O Si O O O O Si Si O Si Si Si Si O O O O O O O O O Si O O O Si Si O O O Si O Si Si Si Si O O Si O O O O O O O Si Si O O Si Si O Si O O O O O O O Hf O O O O O O Hf Hf Hf Hf Hf Hf Hf O O Hf Hf Hf Hf Hf Hf Hf Hf Hf Hf O O O O O Hf O O O Hf O O Hf O O O O O O O O O O O O O Hf O O Hf O O O O O Hf O O O O O O O O B Ba B O Ba Ba O O B B B O O O O O O Ba O Ba O O Ba B", "tags": "000001100110010111111111100010001000000110111110011101001001010011111110221112121112121112222121111112212212211121221112221222122211222211122112111111111111111111111111111", "positions_angstrom": [[9.438, 1.567, 7.595], [3.667, 6.087, 7.755], [10.252, 8.343, 5.975], [7.912, 2.169, 7.748], [0.241, 3.894, 8.876], [2.405, 0.528, 14.232], [1.516, 5.331, 15.603], [0.986, 3.529, 7.503], [6.335, 0.138, 7.51], [6.836, 5.391, 11.282], [5.74, 10.285, 11.424], [3.45, 8.221, 9.278], [4.907, 9.695, 5.618], [0.307, 0.833, 11.643], [9.073, 8.654, 8.474], [1.276, 1.629, 13.955], [2.807, 8.271, 13.37], [7.714, 1.586, 11.498], [1.175, 5.601, 10.619], [7.809, 1.315, 14.073], [4.249, 8.936, 13.346], [6.475, 6.852, 10.745], [8.21, 2.34, 12.867], [2.644, 0.435, 15.843], [10.251, 5.034, 9.929], [6.342, 1.71, 7.865], [2.511, 9.424, 8.688], [1.383, 8.343, 6.178], [1.843, 9.552, 13.741], [2.467, 2.821, 7.625], [5.47, 8.047, 7.558], [5.261, 2.635, 7.049], [7.584, 3.802, 13.07], [9.355, 0.16, 6.815], [1.267, 4.969, 6.829], [10.402, 2.577, 6.739], [9.43, 6.233, 9.215], [3.481, 10.419, 6.03], [10.253, 1.352, 8.989], [1.712, 10.259, 9.781], [5.447, 6.395, 9.56], [2.72, 5.62, 6.508], [4.556, 2.434, 13.392], [9.296, 4.531, 11.149], [5.954, 1.727, 9.469], [6.823, 9.129, 13.613], [0.965, 6.65, 11.852], [7.583, 8.795, 6.229], [6.082, 9.27, 6.694], [6.16, 1.306, 11.027], [5.661, 9.069, 12.544], [9.271, 7.866, 9.902], [2.229, 6.995, 5.744], [9.695, 9.522, 10.472], [9.071, 9.065, 6.886], [2.196, 9.582, 5.459], [1.647, 3.099, 11.649], [1.453, 8.596, 7.784], [3.56, 4.339, 5.842], [7.719, 7.802, 10.453], [3.37, 10.364, 7.67], [10.162, 7.443, 11.365], [4.518, 7.212, 8.567], [3.714, 2.834, 6.528], [9.766, 2.659, 12.995], [5.529, 7.663, 11.739], [0.732, 2.171, 12.489], [8.146, 5.095, 12.206], [0.905, 5.95, 13.344], [0.184, 0.245, 10.142], [5.219, 2.335, 11.861], [3.457, 1.497, 5.599], [0.56, 9.656, 23.036], [4.064, 1.882, 23.244], [9.256, 3.273, 21.366], [5.179, 0.789, 18.009], [5.692, 5.751, 20.995], [7.563, 0.41, 24.625], [5.82, 0.448, 21.043], [7.559, 9.656, 23.038], [4.632, 3.684, 19.134], [5.824, 8.482, 21.443], [10.628, 8.914, 19.204], [5.811, 6.817, 25.056], [6.389, 4.678, 17.887], [4.062, 0.408, 24.623], [9.297, 2.053, 19.689], [7.582, 9.951, 20.874], [10.216, 9.395, 17.288], [2.311, 8.247, 23.52], [9.312, 3.0, 23.54], [9.31, 4.374, 25.01], [2.313, 1.56, 25.06], [9.24, 7.248, 19.473], [5.812, 8.247, 23.52], [0.485, 9.779, 20.976], [5.786, 1.934, 19.612], [5.87, 7.324, 19.7], [7.592, 4.662, 20.977], [4.108, 4.461, 20.908], [4.14, 9.731, 20.919], [7.561, 5.666, 24.635], [4.061, 5.667, 24.634], [5.845, 3.181, 21.421], [9.311, 6.816, 25.056], [5.81, 9.621, 24.987], [9.88, 2.562, 16.175], [2.309, 4.374, 25.009], [5.813, 2.999, 23.541], [6.573, 0.666, 16.031], [9.266, 5.816, 21.056], [1.263, 1.059, 20.372], [0.561, 5.666, 24.633], [0.303, 3.395, 19.186], [4.06, 4.407, 23.055], [0.562, 0.41, 24.624], [5.12, 6.263, 18.124], [6.265, 2.708, 17.238], [7.453, 8.577, 19.375], [0.56, 4.408, 23.054], [5.811, 4.375, 25.009], [7.562, 4.409, 23.054], [2.423, 2.961, 21.288], [0.562, 1.885, 23.245], [9.314, 9.619, 24.988], [2.31, 6.816, 25.054], [7.566, 3.424, 19.358], [4.062, 7.13, 23.239], [0.56, 7.13, 23.237], [9.312, 8.246, 23.521], [9.299, 8.468, 21.331], [5.694, 2.226, 14.52], [2.313, 2.999, 23.54], [9.312, 1.559, 25.062], [7.561, 7.13, 23.238], [7.564, 1.884, 23.246], [3.608, 1.167, 20.237], [7.078, 5.47, 16.337], [0.527, 4.759, 20.606], [5.814, 1.559, 25.063], [2.313, 9.622, 24.989], [9.138, 7.792, 17.301], [9.345, 0.539, 21.061], [4.057, 9.655, 23.036], [4.28, 8.518, 19.387], [1.556, 9.034, 16.74], [2.276, 7.625, 11.964], [1.74, 6.053, 14.507], [3.615, 4.427, 11.096], [2.785, 9.591, 16.361], [3.818, 3.806, 13.502], [9.287, 4.976, 15.306], [6.288, 8.132, 16.07], [7.588, 0.925, 19.39], [0.311, 6.105, 19.094], [5.954, 1.385, 17.082], [9.747, 1.292, 16.528], [2.42, 1.734, 20.621], [2.458, 5.476, 20.554], [2.694, 7.074, 14.465], [8.535, 6.245, 13.206], [3.89, 8.906, 16.408], [2.292, 8.89, 21.359], [7.528, 5.972, 19.207], [2.586, 6.978, 18.038], [9.949, 0.928, 17.92], [1.795, 2.987, 16.94], [9.645, 0.131, 15.76], [3.711, 1.029, 13.454], [9.286, 9.392, 13.159], [6.692, 1.384, 14.868]]}, "run_times": ["melt and quench of 2 cells with the learned potential PET-MAD, 64 runs (171 atoms): 2,115 to 7,243 s each on 4 vCPUs (AMD EPYC, Intel Xeon).", "r²SCAN relaxation, 126 runs (171 atoms): 145 to 894 s each on 16 vCPUs (AMD EPYC, Intel Xeon).", "HSE06 single point, 4 runs (171 atoms): 556 to 896 s each on 16 vCPUs (AMD EPYC, Intel Xeon)."]}